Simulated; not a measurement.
{"what": "The least recoil energy that knocks O off a surface, as in sputtering and in the ion step of plasma atomic layer etching", "surface": "bare W(110), then modified (added O: 24 in the cell, or 28.3 per nm²)", "kick": "It's given to the O atom, along the outward normal.", "series": "Other records change the material, its ending, the modifier, its coverage, the kicked atoms or the angle.", "method": "Born–Oppenheimer molecular dynamics in plane-wave PAW DFT, with r²SCAN in VASP, a cutoff of 400 eV and no dipole correction. It has a shifted 2×2 mesh, Gaussian smearing of 0.2 eV, whose free energy it follows, and the PAW files O and W.", "search": "The kicked atoms are given one common velocity, and the rest start still, at 0 K. Velocity Verlet moves them on VASP's forces, with no thermostat and a time step that keeps each move under about 0.1 Å. As bonds stretch, the electrons are solved again from spin-polarised starts, and a lower state is taken. A trial near the threshold then goes back to about where that state became the lower. The energy that it still gains is added to the outward motion of the kicked atoms and their ligands. A trial ends once the leading atom has turned back, or has come clear, with whatever it carries, by 2.5 Å more than the covalent radii's sum and at least 4 Å, or by 0.8 Å less once it's over the whole slab and pulled by under 0.2 eV/Å. One that does neither in 1.6 ps or 700 steps, or that nears the slab's next image, counts as not leaving. One that is clear counts as leaving if it has energy to spare. That is its kinetic energy along the normal, less the binding that remains and the numerical drift of the total energy, of which a hot molecule, or one with atoms that weren't kicked, is charged only its rise's share. The binding comes from the slab and the fragment calculated apart, each neutral and as it stands. Kicks are tried until one that takes it off and one that doesn't lie within 6%. That assumes that a stronger kick never does less, which can fail where the atom runs into others or can take them with it. Where that seemed likely, a weaker kick was tried too.", "limits": "This is one site and one direction, and counts only the first flight. What leaves is taken to be neutral, and the electrons stay in their lowest state that was found. Their total spin is free to change, which a real flight may be too quick for, and would then cost more. There are no vibrations, which would spread the threshold, and no spin–orbit coupling, which would lower it for a heavy open-shell atom. It isn't the ion energy at which sputtering begins, since an ion passes on only part of its energy, and that has to be turned outwards.", "check_against_measurements": "Three thresholds in r²SCAN were checked against electron-beam damage. A threshold's largest part is the energy to free an atom, which was checked by 24 elements' cohesive energies, without zero-point or spin–orbit terms. In r²SCAN those are a mean of 0.36 eV (6%) off, and the differences between elements 0.51 eV (25%), of which 94% have the right sign. The three thresholds meet the marks that were set beforehand, but those differences miss theirs, of 20%, so a comparison between elemental solids is rough. Its bonds to other elements weren't checked.", "slab": "W₆₀O₂₄, over 85 Å². The slab was cut from the bulk crystal, with 5 atomic layers. The lowest 2 are held at the bulk's places. The modified layer is the lowest, in r²SCAN+rVV10 in our DFT code, of those that learned potentials proposed after 21,747 trial structures. A plasma leaves a layer that is less ordered, and often thicker. Its lattice is r²SCAN+rVV10's, from our DFT code. Its free atoms were relaxed in r²SCAN in VASP, to a largest force of 0.03 eV/Å.", "threshold_in_r²SCAN": {"eV": 9.21, "between_eV": [9.068, 9.567], "found": "where the spare energy vanishes, by interpolation", "the_O_leaves_just_above_it_as": "O", "ratio_to_the_frozen_removal_energy": 1.22, "note": "After a kick of 9.068 eV, O comes clear, but too slowly along the normal to get away. It then still has 0.8 eV of sideways motion, and wasn't followed further, so it might bounce off, and a kick under this threshold remove it in the end."}, "the_kicked_atoms": {"about": "In r²SCAN, before the kick. Bonds are judged by distance, up to 1.25 times the covalent radii's sum, but none is counted between a compound's cations, and only one for an H on a non-metal. Bader's charges scatter by about 0.1 e between like atoms.", "kicked_mass_Da": 16.0, "depth_of_the_O_under_the_highest_atom_Å": 0.0, "bonds_to_the_rest_Å": {"O–W": [1.69]}, "Bader_charges_e": {"the_kicked_O": -0.68, "mean_of_the_atoms_that_hold_it": {"W": 2.66}}}, "frozen_removal_energy": {"about": "The energy to take the kicked atoms far away with every atom frozen, theirs and the slab's, as single points on the r²SCAN structure. The slab and the free atoms are each neutral, and each the lowest that a few starting spins led to. The other methods start from r²SCAN's electronic states, and only rVV10 has long-range dispersion. Nothing relaxes, so it's more than a desorption energy.", "eV": {"r²SCAN": 7.58, "r²SCAN+rVV10": 7.65, "PBEsol": 8.22, "RPBE": 7.36}, "the_methods": "agree that it costs energy", "spread_eV": 0.86, "spread_%_of_r²SCAN's": 11.3, "moments_in_r²SCAN_μB": {"free O": 2, "the slab that is left": 1.56}, "note": "The slab that is left has 1.4 μB in PBEsol and 1.5 μB in RPBE."}, "trials_in_r²SCAN": [{"kick_eV": 9.068, "outcome": "O comes clear, but would fall back", "after_fs": 94, "steps_calculated": 49, "highest_rise_Å": 2.84, "kinetic_energy_along_the_normal_eV": 0.09, "binding_that_remains_eV": 0.11, "spare_eV": -0.2, "drift_of_the_total_energy_%_of_the_kick": 2.0}, {"kick_eV": 9.567, "outcome": "O leaves", "after_fs": 65, "steps_calculated": 42, "highest_rise_Å": 3.04, "kinetic_energy_along_the_normal_eV": 0.69, "binding_that_remains_eV": 0.06, "spare_eV": 0.49, "gained_by_changes_of_spin_state_eV": 0.7, "drift_of_the_total_energy_%_of_the_kick": 1.5}, {"kick_eV": 10.91, "outcome": "O leaves", "after_fs": 42, "steps_calculated": 35, "highest_rise_Å": 2.96, "kinetic_energy_along_the_normal_eV": 2.6, "binding_that_remains_eV": 0.08, "spare_eV": 2.45, "gained_by_changes_of_spin_state_eV": 0.08, "drift_of_the_total_energy_%_of_the_kick": 0.7}], "least_energy_of_a_particle_that_could_give_the_kick": {"about": "By the kinematics of one elastic head-on collision, from the r²SCAN threshold. They hold only for one direct hit from behind the atom, as by an electron that has crossed a thin foil, and aren't thresholds for a plasma's ions.", "an_ion_eV": {"He": 14.4, "Ne": 9.34, "Ar": 11.3, "Kr": 17.1, "Xe": 23.8}, "an_electron_keV": 63.3}, "tests_of_the_method": {"The frozen removal energy in r²SCAN on a shifted 4×4 mesh": {"eV": 7.57, "difference_eV": 0.0, "difference_%": 0.0}, "The frozen removal energy in r²SCAN with harder or semicore PAW files at 600 eV": {"eV": 7.72, "difference_eV": 0.14, "difference_%": 1.9}}, "structure": {"about": "In Å, with atoms counted from 0.", "cell": [[10.485, 0.0, 0.0], [-3.813, 8.088, 0.0], [0.0, 0.0, 26.6]], "symbols": ["W", "W", "W", "W", "W", "W", "W", "W", "W", "W", "W", "W", "W", "W", "W", "W", "W", "W", "W", "W", "W", "W", "W", "W", "W", "W", "W", "W", "W", "W", "W", "W", "W", "W", "W", "W", "W", "W", "W", "W", "W", "W", "O", "O", "W", "W", "W", "W", "W", "W", "W", "W", "W", "W", "W", "W", "W", "W", "W", "W", "W", "W", "O", "O", "O", "O", "O", "O", "O", "O", "O", "O", "O", "O", "O", "O", "O", "O", "O", "O", "O", "O", "O", "O"], "positions": [[-0.477, 4.718, 2.0], [0.0, 7.414, 2.0], [1.43, 0.674, 2.0], [1.906, 3.37, 2.0], [2.383, 6.066, 2.0], [4.289, 2.022, 2.0], [4.766, 4.718, 2.0], [5.242, 7.414, 2.0], [6.672, 0.674, 2.0], [7.149, 3.37, 2.0], [-2.86, 6.066, 2.0], [-0.953, 2.022, 2.0], [0.953, 5.392, 4.235], [5.242, 0.0, 4.235], [2.86, 1.348, 4.235], [3.336, 4.044, 4.235], [3.813, 6.74, 4.235], [5.719, 2.696, 4.235], [6.196, 5.392, 4.235], [0.0, 0.0, 4.235], [8.102, 1.348, 4.235], [-1.906, 4.044, 4.235], [-1.43, 6.74, 4.235], [0.477, 2.696, 4.235], [2.388, 6.06, 6.463], [6.661, 0.689, 6.484], [5.23, 7.443, 6.471], [-2.872, 6.094, 6.473], [1.426, 0.692, 6.484], [0.003, 7.404, 6.463], [3.748, 6.826, 8.768], [8.053, 1.436, 8.695], [-0.037, 0.092, 8.696], [-1.456, 6.842, 8.77], [2.88, 1.352, 8.658], [5.225, -0.015, 8.66], [5.164, 7.664, 10.936], [-1.097, 2.241, 10.936], [1.234, 0.902, 10.904], [-0.627, 7.641, 13.467], [4.513, 2.649, 13.467], [6.621, 0.97, 10.903], [2.617, 2.512, 14.078], [2.784, 5.419, 10.014], [4.295, 2.016, 6.463], [8.568, -3.355, 6.484], [7.137, 3.399, 6.471], [-0.966, 2.05, 6.473], [3.332, -3.352, 6.484], [1.909, 3.36, 6.463], [5.654, 2.782, 8.768], [9.959, -2.607, 8.695], [1.869, -3.952, 8.696], [0.45, 2.799, 8.77], [4.786, -2.692, 8.658], [7.131, -4.059, 8.66], [7.071, 3.62, 10.936], [0.809, -1.803, 10.936], [3.141, -3.142, 10.904], [1.28, 3.597, 13.467], [6.42, -1.395, 13.467], [8.528, -3.074, 10.903], [5.962, -5.434, 10.01], [0.193, -0.346, 12.135], [6.045, 2.397, 12.26], [5.714, -0.353, 12.04], [0.927, 4.806, 12.042], [7.621, -4.397, 12.04], [4.056, -1.39, 10.01], [4.69, 1.375, 10.014], [-1.713, 3.698, 12.135], [6.341, 5.023, 12.136], [2.833, 0.762, 12.042], [5.205, 3.645, 14.645], [0.071, 3.699, 14.646], [4.139, 6.441, 12.26], [2.595, 4.971, 14.077], [0.71, 6.556, 14.078], [7.112, -0.399, 14.645], [8.248, 0.979, 12.136], [-1.406, 6.299, 12.26], [0.688, 9.015, 14.077], [0.5, 2.255, 12.26], [-1.836, 7.743, 14.646]], "held_atoms": [0, 1, 2, 3, 4, 5, 6, 7, 8, 9, 10, 11, 12, 13, 14, 15, 16, 17, 18, 19, 20, 21, 22, 23], "kicked_atoms": [73], "direction_of_the_kick": [0, 0, 1], "moves_of_over_0.2_Å_by_the_end_of_the_trial_at_9.567_eV": {"W 40": [0.08, 0.12, 0.26], "O 42": [0.11, 0.08, 0.16], "O 64": [0.08, 0.08, 0.26], "O 67": [0.16, 0.09, 0.23], "O 73": [-1.02, -1.42, 3.04]}}, "run_times": ["r²SCAN relaxation in VASP (84 atoms): 1,869 s on 32 vCPUs (Intel Xeon).", "single point in VASP (r²SCAN), 9 runs (83 to 84 atoms): 336 to 17,390 s each on 32 vCPUs (AMD EPYC, Intel Xeon).", "single points of a free atom or molecule in VASP, in several spin states (r²SCAN), 2 runs (1 atoms): 37 to 46 s each on 16 vCPUs (AMD EPYC).", "a leg of a r²SCAN trajectory in VASP, 14 runs (84 atoms): 4,138 to 13,290 s each on 32 vCPUs (AMD EPYC, Intel Xeon).", "single points in VASP (r²SCAN, r²SCAN+rVV10, PBEsol, RPBE), 2 runs (83 to 84 atoms): 574 to 1,864 s each on 32 vCPUs (AMD EPYC).", "single points of a free atom or molecule in VASP, in several spin states (r²SCAN, r²SCAN+rVV10, PBEsol, RPBE) (1 atoms): 45 s on 16 vCPUs (AMD EPYC).", "r²SCAN single point in VASP, with Bader's charges by critic2 (84 atoms): 365 s on 32 vCPUs (AMD EPYC)."]}